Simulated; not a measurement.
{"material": "R-3c LaAlO₃(01-12) on Fm-3m Cu(100)", "what": "A dielectric film's permittivity, and the inverse capacitance of its ideal interface, calculated in r²SCAN+rVV10", "check_against_measurements": "The interface capacitance from this method failed its check against measurements, so it is only an ideal, abrupt interface's and shouldn't be taken for a real device's. On six measured capacitors it did worse than guessing, being about 60 m²/F too low for two of amorphous Al₂O₃, for which sapphire stood in, and from 7 too low to 9 too high for the others. The permittivities were far better than guessing, but also missed the bars that were set beforehand: the static one through a few crystals with soft modes, and the electronic one narrowly.", "cell": {"method": "Both lattices are from r²SCAN+rVV10 in VASP, and the electrode is strained to fit the film. This is the pair's smallest fit, whose faces needn't be those that would grow. The learned potential PET-MAD, with D3's dispersion, relaxed 32 placings and chose the endings and how the two lie. r²SCAN+rVV10 in our DFT code then relaxed the stack to 0.01 eV/Å, within any symmetry that it nearly had, and with the electrode's last 3 Å held where that potential left it. The DFT runs have no spin. It wasn't searched for unstable modes, and nothing tests whether the two would react.", "film": {"bulk_lattice_lengths_A": [5.35, 5.35, 13.066], "atoms": 120, "thickness_between_outer_atoms_A": 22.9, "plane_at_the_interface_before_relaxing": "2 La and 2 O"}, "electrode": {"bulk_lattice_lengths_A": [3.569, 3.569, 3.569], "atoms": 54, "thickness_between_outer_atoms_A": 9.0, "plane_at_the_interface_before_relaxing": "9 Cu", "strain_in_the_plane": "−0.1% and −0.3%"}, "shortest_distance_across": "2.08 Å, from the electrode's Cu to the film's O"}, "definitions": "The permittivity is along the film's normal. For a film of thickness t, 1/C per area is t/(ε ε₀) plus this one interface's inverse capacitance, and a capacitor's other interface adds its own. t counts from where the film would begin if all its atoms had the density of its middle, and each Å by which that plane is moved into the film adds 11.29/ε m²/F. A negative value only means that the film acts thinner than t. The added oxide thickness is the same quantity in Å of SiO₂. The electrode's imperfect screening is included. A small part of that, the Fermi level's rise within its bands, was worked out from its levels outside the program. Here t counts from 1.82 Å above the electrode's highest atom. Our DFT code's own output counts t from the input's dielectric_boundary, midway between the two sides, and lacks that small part, so it prints another value.", "with_relaxed_ions": {"method": "r²SCAN+rVV10, on 4×4 k-points with 0.15 eV of Gaussian smearing. A charged sheet over the film draws in 3×10¹² electrons per cm², and the values come from a straight line through the potential's change in the film. The ions relax in its field, at 0 K, with the film free along its normal and in shear but clamped in its plane. Constant forces cancel those that the first relaxation left.", "program": "Our DFT code (PAW, 500 eV)", "known_error": "The permittivity was a median of 4% from measurements at room temperature, on 39 crystals, but four of the five measured above 30 came out 18 to 110% too high. The inverse capacitance failed its check, and in trials on about 40 stacks a thicker film, a tighter relaxation or an electrode's finer k-mesh moved it by up to 0.8 m²/F, but for one that then fell into another structure.", "warnings": ["Some of these results are doubtful; see the notes after them."], "errors_from_the_lines_bend_and_any_leak_alone": {"permittivity": 0.4, "inverse_capacitance_m2_per_F": 0.09}, "static_permittivity": 26.1, "inverse_interface_capacitance_m2_per_F": 2.2, "added_oxide_thickness_A": 0.8, "notes_on_the_results": {"warnings": ["The gate stack's results may be inaccurate because the permittivity varies by 1.7% near the middle of the film. Use a thicker film of one material."]}}, "with_frozen_ions": {"method": "r²SCAN+rVV10, on 4×4 k-points with 0.15 eV of Gaussian smearing. A charged sheet over the film draws in 3×10¹² electrons per cm², and the values come from a straight line through the potential's change in the film. The ions are frozen.", "program": "Our DFT code (PAW, 500 eV)", "known_error": "The permittivity was 5% too high on average, against 36 measured crystals. This inverse capacitance wasn't compared with measurements. A k-mesh twice as fine moved it by up to 0.3 m²/F on ten electrodes. VASP repeated it within 0.5 on five of the six stacks that had a value in both codes.", "errors_from_the_lines_bend_and_any_leak_alone": {"permittivity": 0.01, "inverse_capacitance_m2_per_F": 0.09}, "electronic_permittivity": 4.43, "inverse_interface_capacitance_m2_per_F": 2.7, "added_oxide_thickness_A": 0.9}, "bulk_crystal": {"method": "The dielectric response of the film's bulk crystal in r²SCAN+rVV10, along the film's normal, at 0 K and in a fixed cell", "program": "our DFT code", "known_error": "Against measurements, the electronic value was 5% too high on average (41 crystals). The static one was a median of 5% off (43), but up to 60% too high where a mode is soft, and over three times too high in rutile.", "pressure_at_this_lattice_GPa": 0.5, "static_permittivity": 25.7, "electronic_permittivity": 4.44}, "structure": {"about": "As relaxed above. The first 120 atoms are the film's.", "cell_in_the_plane_A": [[5.339, 5.35], [-5.339, 5.35]], "symbols": "La O O O Al Al O O La La O O O O Al Al O O La La O O O O Al Al O O La La O O O O Al Al O O La La O O O O Al Al O O La La O O O O Al Al O O La O La O O O Al Al O O La La O O O O Al Al O O La La O O O O Al Al O O La La O O O O Al Al O O La La O O O O Al Al O O La La O O O O Al Al O O La O Cu Cu Cu Cu Cu Cu Cu Cu Cu Cu Cu Cu Cu Cu Cu Cu Cu Cu Cu Cu Cu Cu Cu Cu Cu Cu Cu Cu Cu Cu Cu Cu Cu Cu Cu Cu Cu Cu Cu Cu Cu Cu Cu Cu Cu Cu Cu Cu Cu Cu Cu Cu Cu Cu", "positions_A": "-2.71 5.20 39.31; 2.63 3.07 39.59; -1.38 6.61 37.82; -4.03 6.61 37.82; -2.71 8.00 37.80; -0.04 5.41 37.47; 1.29 4.10 37.53; 3.98 4.10 37.53; -0.04 8.08 35.86; -2.71 5.38 35.73; -0.04 5.59 35.70; -2.70 7.87 35.83; 1.28 4.02 34.02; 3.96 4.06 34.01; -0.03 5.39 33.85; 2.64 2.71 33.89; -1.36 6.74 33.74; -4.01 6.70 33.74; -2.70 5.39 31.97; -0.03 8.06 32.00; 2.64 2.90 31.99; -0.03 10.56 31.98; -1.40 6.69 30.22; 1.27 1.41 30.22; 2.64 2.72 30.10; -0.03 5.39 30.09; 1.34 4.09 29.97; -1.33 9.37 29.97; -0.03 8.07 28.21; -2.70 5.38 28.20; -0.03 5.56 28.20; -2.69 7.89 28.21; 1.26 4.00 26.43; 3.93 4.10 26.42; -0.02 5.39 26.31; 2.65 2.71 26.32; -1.31 6.77 26.19; -3.98 6.68 26.20; -2.69 5.39 24.40; -0.02 8.06 24.43; 2.65 2.87 24.43; -0.02 10.58 24.42; -1.39 6.68 22.63; 1.27 1.43 22.64; 2.66 2.72 22.56; -0.01 5.39 22.52; 1.37 4.11 22.42; -1.30 9.36 22.44; -0.01 8.06 20.70; -2.68 5.37 20.53; -0.02 5.51 20.59; -2.68 7.93 20.70; 1.32 3.99 18.82; -1.35 9.35 18.82; -0.01 0.06 18.62; -2.68 8.05 18.93; -1.34 6.80 18.68; 1.33 1.44 18.68; 0.01 2.76 17.15; 0.00 5.26 16.71; 2.63 5.20 39.31; -2.71 3.07 39.59; 3.96 6.61 37.82; 1.31 6.61 37.82; 2.63 8.00 37.80; 5.30 5.41 37.47; -4.05 4.10 37.53; -1.36 4.10 37.53; -0.04 2.74 35.86; 2.63 5.38 35.73; -0.03 0.24 35.70; 2.64 7.87 35.83; 1.28 9.37 34.02; -1.38 4.06 34.01; 5.31 5.39 33.85; 2.64 8.06 33.89; -1.36 1.39 33.74; 1.33 6.70 33.74; 2.64 5.39 31.97; -0.03 2.71 32.00; -2.70 2.90 31.99; -0.03 5.21 31.98; 3.94 6.69 30.22; 1.27 6.76 30.22; 2.64 8.07 30.10; 5.31 5.39 30.09; -4.00 4.09 29.97; -1.33 4.02 29.97; -0.03 2.72 28.21; 2.64 5.39 28.20; -0.03 0.21 28.20; 2.65 7.90 28.21; 1.26 9.35 26.43; -1.40 4.10 26.42; 5.32 5.39 26.31; 2.65 8.06 26.32; -1.31 1.42 26.19; 1.36 6.68 26.20; 2.65 5.39 24.40; -0.02 2.71 24.44; -2.69 2.86 24.42; -0.01 5.23 24.42; 3.95 6.69 22.63; 1.27 6.78 22.63; 2.66 8.07 22.55; 5.33 5.39 22.52; -3.97 4.11 22.42; -1.30 4.01 22.44; -0.01 2.71 20.70; 2.66 5.38 20.54; -0.02 0.16 20.59; 2.66 7.94 20.69; 1.31 9.34 18.81; -1.35 4.00 18.80; -0.01 5.41 18.62; 2.66 8.05 18.90; -1.33 1.45 18.67; 1.32 6.79 18.67; -0.03 8.11 17.15; -0.01 10.61 16.71; 0.88 7.97 6.00; -0.89 7.97 7.72; 0.89 7.97 9.50; -0.86 7.97 11.29; 0.97 7.97 13.13; -0.87 7.96 14.55; -2.68 4.40 6.00; 0.89 9.76 7.72; -2.67 4.41 9.50; 0.91 9.74 11.29; -2.68 4.44 13.16; -4.33 4.56 14.99; -0.90 6.19 6.00; -2.67 6.19 7.72; -0.89 6.19 9.52; -2.68 6.18 11.27; -0.86 6.15 13.03; -2.68 6.38 14.80; 2.66 6.19 6.00; 0.89 6.19 7.72; 2.66 6.19 9.50; 0.91 6.20 11.29; 2.66 6.15 13.19; 0.98 6.04 15.04; -0.90 2.62 6.00; 2.66 7.97 7.72; -0.90 2.62 9.50; 2.66 7.97 11.30; -0.98 2.62 13.13; 2.66 7.97 14.92; 0.88 4.41 6.00; -0.89 4.41 7.72; 0.88 4.41 9.52; -0.92 4.39 11.29; 0.85 4.45 13.05; -1.02 4.56 14.99; -0.90 9.75 6.00; 2.66 4.41 7.72; -0.89 9.76 9.52; 2.66 4.42 11.28; -0.86 9.80 13.05; 2.66 4.22 14.81; -4.45 6.19 6.00; 4.44 6.19 7.72; -4.46 6.19 9.52; 4.42 6.20 11.29; -4.49 6.15 13.04; 4.35 6.04 15.04; -2.67 7.97 6.00; 0.89 2.62 7.72; -2.67 7.97 9.51; 0.85 2.63 11.29; -2.68 7.98 12.95; 0.86 2.61 14.56"}, "run_times": ["structure search with the learned potential PET-MAD and D3 (174 atoms): 311 s on 16 vCPUs (Intel Xeon).", "r²SCAN+rVV10 relaxation of the stack in our DFT code (174 atoms): 775 s on 32 vCPUs (AMD EPYC).", "r²SCAN+rVV10 gating of the stack with frozen ions in our DFT code (174 atoms): 952 s on 32 vCPUs (AMD EPYC).", "r²SCAN+rVV10 gating of the stack with relaxed ions in our DFT code (174 atoms): 9,514 s on 60 vCPUs (Intel Xeon).", "r²SCAN+rVV10 dielectric response of the bulk crystal in our DFT code (10 atoms): 48 s on 16 vCPUs (AMD EPYC)."]}